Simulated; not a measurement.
{"formula": "CuAsO4", "space_group": "C2/m", "property": "large polarons", "method": {"name": "r²SCAN+rVV10, by Fröhlich's model and Feynman's solution of it, from the band masses, the Born charges and the vibrations at Γ, with the response to a field in r²SCAN", "program": "dft", "known_error": "In our tests on six simple semiconductors and halides, the electrons' coupling lay within 20% of the value that follows from measurements in five (listed by Devreese, arXiv:cond-mat/0004497) and was half of it in CuCl (whose measured phonon we took from memory), and holes, edges of d or f bands and compounds of Pb, Bi or Po weren't tested."}, "notes": ["Spin–orbit coupling is left out. Where an edge is made of the levels of As, other than s levels, it can change that carrier's mass severalfold, and the other values change with the mass.", "Masses are in electron masses, at the polar phonons' energy from each band edge, and α is the Fröhlich coupling. The model leaves out short-range forces, which can trap a carrier whatever its α.", "Here k is in the reciprocal vectors of the cell that is given.", "The remaining notes are on the crystal's structure and ground state.", "In our tests on oxides and fluorides of Cu or Ag that is beyond divalent, the gap in r²SCAN+rVV10 was typically 45 to 65% narrower than HSE06's, which may itself be too wide."], "caution": "Some of these results are doubtful; see the notes after them.", "structure": {"cell": {"a": 9.242, "b": 2.711, "c": 5.917, "beta": 122.2}, "sites": [["Cu", "2a", 0, 0, 0], ["As", "2d", 0, 0.5, 0.5], ["O", "4i", 0.1514, 0, 0.586], ["O", "4i", 0.4394, 0, 0.1384]], "relaxed_in": "r²SCAN+rVV10", "starting_structure": "a calculated one from the Alexandria database"}, "values": {"electron_frohlich_coupling": null, "electron_polaron_binding_meV": null, "electron_polaron_mass_m_e": null, "hole_frohlich_coupling": 2.21, "hole_polaron_binding_meV": 146, "hole_polaron_mass_m_e": 6.2, "mean_longitudinal_polar_phonon_meV": 64}, "ground_state": {"method": "r²SCAN+rVV10", "program": "dft", "energy_above_hull_meV_per_atom": 95, "magnetic_order": "none"}, "notes_on_the_results": {"notes": ["ε∞ is 7.24 and ε₀ is 12.7, and 1/ε∞ − 1/ε₀, as a mean over directions, is 0.0622. The longitudinal polar modes that screen most lie between 46 and 93 meV.", "Electrons, at a point near k = (0, 0.52, 0): the conductivity mass is 5.0, and α uses ⟨√m⟩² = 6.7. Summed over the polar modes, α is 2.64, and with a mean phonon of 62 meV the length √(ħ/2mω) is 3.0 Å. The polaron is bound by 169 meV, and its mass is 9.3. With the band's anisotropy, the coupling is taken to add to the polaron's mass as α = 2.95 would in a round band. By direction and band, the masses run from about 2.9 to 47 or more, so one mass stands for them only roughly. So heavy a carrier, with so short a length, may really be a small polaron, which this model doesn't describe. None of these numbers for the electrons counts as a value, since in r²SCAN+rVV10 another valley at a point near k = (1, 0.35, −0.5), or a flat stretch of the band, lies within 0.05 eV of their edge, and the model leaves that out.", "Holes, at the zone-boundary point k = (1, 0, 0): the conductivity mass is 3.6, and α uses ⟨√m⟩² = 4.6. Summed over the polar modes, α is 2.21, and with a mean phonon of 64 meV the length √(ħ/2mω) is 3.6 Å. The polaron is bound by 146 meV, and its mass is 6.2. With the band's anisotropy, the coupling is taken to add to the polaron's mass as α = 2.67 would in a round band. By direction and band, the masses run from about 2.4 to 40 or more, so one mass stands for them only roughly. So heavy a carrier, with so short a length, may really be a small polaron, which this model doesn't describe.", "With so narrow a calculated gap, ε∞ and a light band's mass can be far off, and the polarons' values with them.", "The remaining notes are on the crystal's structure and ground state.", "Another structure of this formula, one built by analogy with a form of AuAsO₄, in space group C2/c, lies 16 meV per atom below the crystal."]}, "run_times": {"this_property": ["r²SCAN+rVV10 finite-difference Γ-point phonons with their ground state (6 atoms, 400 k-points): 23 s on 16 vCPUs (Intel Xeon).", "r²SCAN DFPT permittivity and Born charges with their ground state (6 atoms, 400 k-points, further k-points of its own for the field's response): 12 s on 16 vCPUs (AMD EPYC).", "r²SCAN+rVV10 single point with band energies, 6 runs (6 atoms, 400 k-points): from 10 s (bands at 1 k-point) to 14 s (bands at 15 k-points) on 4 vCPUs (Intel Xeon), summing to 68 s.", "Together these used 14 vCPU-minutes."]}}